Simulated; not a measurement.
{"formula": "BiVO(PO4)", "space_group": "P-1", "property": "band gap and magnetic moments under pressure", "method": {"name": "r²SCAN+U (U = 1 eV on V), from cells of slightly less and more volume with the shape and atoms relaxed, at 0 K", "program": "dft", "known_error": "In our tests of r²SCAN on nine mostly stiff crystals without moments, the gap's dE/d ln V was on average 1.0 eV from the measured one and its dE/dP 7 meV per GPa, though a soft crystal's error per GPa can be many times that, and those tests say nothing of a magnet's slopes."}, "notes": ["The slopes leave out spin–orbit coupling, which can change them.", "The remaining notes are on the crystal's structure and ground state.", "In our tests on oxides, the gap in r²SCAN with a U missed measured ones by 0.5 eV on average, and was about as often too wide as too narrow.", "With spin–orbit coupling a gap in r²SCAN+U is usually too narrow, so it needn't be nearer the real one than the gap without.", "r²SCAN+U can choose the wrong magnetic order, or give one to a crystal that really has none."], "caution": "Some of these results are doubtful; see the notes after them.", "structure": {"cell": {"a": 5.34, "b": 6.65, "c": 6.715, "alpha": 110.56, "beta": 106.6, "gamma": 98.07}, "sites": [["Bi", "2i", 0.1093, 0.2748, 0.0474], ["V", "2i", 0.3279, 0.863, 0.7292], ["P", "2i", 0.3383, 0.3198, 0.6181], ["O", "2i", 0.1058, 0.2754, 0.3952], ["O", "2i", 0.2384, 0.168, 0.7249], ["O", "2i", 0.262, 0.9973, 0.0456], ["O", "2i", 0.4022, 0.7215, 0.4199], ["O", "2i", 0.4004, 0.5683, 0.7859]], "relaxed_in": "r²SCAN+U (U = 1 eV on V)", "starting_structure": "a calculated one from the Open Quantum Materials Database"}, "values": {"gap_slope_with_pressure_meV_per_GPa": 4.5, "gap_slope_with_log_volume_eV": -0.35, "least_direct_gap_slope_with_log_volume_eV": -0.43, "log_moment_slope_with_log_volume": 0.05, "hydrostatic_bulk_modulus_GPa": 76.9}, "ground_state": {"method": "r²SCAN+U", "program": "dft", "energy_above_hull_meV_per_atom": 67, "band_gap_eV": 1.44, "band_gap_with_spin_orbit_eV": 1.12, "magnetic_order": "antiferromagnetic"}, "notes_on_the_results": {"notes": ["With 2% less and more volume (steps of 0.02 in ln V), and the shape and atoms relaxed, in the same magnetic order, the pressure changes by +1.60 and −1.48 GPa, which is a bulk modulus of 76.9 GPa. Each 1% of volume changes a by 0.41%, b by 0.25% and c by 0.34%, and the angles too.", "The r²SCAN+U gap changes by +10 meV when squeezed and by −3 meV when stretched, so dE/d ln V is −0.35 eV and dE/dP is 4.5 meV per GPa. The two sides differ, so that slope is rough.", "The least direct gap changes by +12 meV when squeezed and by −5 meV when stretched, so its dE/d ln V is −0.43 eV and its dE/dP is 5.6 meV per GPa. The two sides differ, so that slope is rough.", "The integral of the spin density's size, which is 0.38 μB per atom, changes by −0.10% when squeezed and by +0.11% when stretched, so d ln m/d ln V is 0.05.", "A slope of under 1 eV in the volume is within the method's error, so even its sign is unsure."]}, "run_times": {"this_property": ["r²SCAN+U relaxation in a fixed cell, 11 runs (16 atoms, 200 k-points, spin-polarised): from 52 s (3 steps) to 7.3 min (6 steps) on 16 vCPUs, summing to 23 min.", "r²SCAN+U single point with band energies, 3 runs (16 atoms, 200 k-points, bands at 80 k-points, spin-polarised): 43 to 87 s each on 16 vCPUs, summing to 2.9 min.", "Together these used 6.8 vCPU-hours."]}}